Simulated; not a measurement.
{"formula": "Cs2KPa2O7", "space_group": "I4/mmm", "property": "relaxed structure and formation energy", "method": {"name": "r²SCAN", "program": "dft", "known_error": "On compounds of Pa to Cm in our tests, with or without rVV10, it missed over 50 measured formation enthalpies by 0.07 to 0.08 eV per atom and 147 volumes by 2.2% on average. Its competing phases and elements may have used any of our builds. Put on one zero, their energies agreed within 0.13 meV per atom in nine of ten, but about one magnetic run in fifty ended in another state."}, "notes": ["A learned potential took the relaxation's first steps, and DFT finished it. No distortion of lower symmetry was looked for, except any that an order of spins or orbitals brings, so the crystal may be unstable against one.", "The values with spin–orbit coupling rest on a further run, with no atom moved and the spins started along c. All the others leave it out. With Pa to Cm we haven't tested the coupling's effect on the formation energy against measurement, and it can differ much between functionals and between programs.", "The hull is built from a list of measured and predicted phases of these elements, in the same method. Most of those were relaxed by a learned potential and then loosely by DFT, which in a few left the potential's cell as it was.", "In our tests the cohesive energies of Th to Cm missed by up to 1 eV per atom.", "The states at the Fermi level are averaged over about 0.1 eV.", "A label such as O1 counts that element's sites, in the structure's order.", "The formation energy is relative to bcc Cs, bcc K, tetragonal Pa and O₂ molecules.", "Our list of phases has no other structure of this formula, so none was compared.", "Few compounds of Pa have been made, so a missing competing phase is likelier than usual.", "Protactinium has no stable isotope, so this crystal is radioactive.", "Without a U, r²SCAN can turn an insulating oxide or halide with moments into a metal.", "r²SCAN can give a metal moments that are too large, or that the real one lacks, and can choose the wrong order."], "caution": "Some of these results are doubtful; see the notes after them.", "values": {"formation_energy_eV_per_atom": -2.938, "energy_above_hull_meV_per_atom": 34, "cohesive_energy_eV_per_atom": 5.84, "band_gap_eV": 0.0, "states_at_fermi_level_per_eV_per_atom": 0.43, "unenhanced_sommerfeld_coefficient_mJ_per_K2_per_mol_of_atoms": 1.02, "density_g_per_cm3": 6.33, "volume_Å3_per_atom": 19.21, "magnetic_order": "ferromagnetic", "kind_of_order_is_decided_in_this_method": false, "net_moment_μB_per_formula_unit": 0.77, "formation_energy_with_spin_orbit_eV_per_atom": -2.982, "band_gap_with_spin_orbit_eV": 0.0, "dimensions_of_bonding": 3, "is_polar": false, "nearest_neighbours_Å": {"Pa–O": 2.02, "K–O": 3.05, "Cs–O": 3.14}, "neighbours": {"Cs": "9 O (5 at 3.14 and 4 at 3.29 Å)", "K": "12 O (8 at 3.05 and 4 at 3.11 Å) [KO₁₂ cuboctahedron]", "Pa": "6 O (1 at 2.02, 1 at 2.17 and 4 at 2.20 Å) [PaO₆ octahedron]", "O1": "2 Pa at 2.17 Å (180° apart) and 4 K at 3.11 Å", "O2": "1 Pa at 2.02 Å and 5 Cs at 3.14 Å", "O3": "2 Pa at 2.20 Å (177° apart), 2 K at 3.05 Å and 2 Cs at 3.29 Å"}, "shortest_distances_of_other_pairs_Å": {"K–Pa": 3.79, "Cs–Pa": 3.93}, "lowest_mixture_of_other_formulas": [{"formula": "CsPaO3", "space_group": "Fd-3m", "share_of_atoms": 0.694, "formation_energy_eV_per_atom": -3.303, "structure_is_from": "our own calculations"}, {"formula": "K3PaO4", "space_group": "P2/c", "share_of_atoms": 0.222, "formation_energy_eV_per_atom": -2.691, "structure_is_by_analogy": true}, {"formula": "CsO2", "space_group": "C2/c", "share_of_atoms": 0.083, "formation_energy_eV_per_atom": -0.957, "structure_is_from": "our own calculations"}], "energy_above_that_mixture_meV_per_atom": 34}, "structure": {"cell": {"a": 4.404, "c": 23.776}, "sites": [["Cs", "4e", 0, 0, 0.1919], ["K", "2a", 0, 0, 0], ["Pa", "4e", 0, 0, 0.4089], ["O", "2b", 0, 0, 0.5], ["O", "4e", 0, 0, 0.324], ["O", "8g", 0, 0.5, 0.0888]], "relaxed_in": "r²SCAN", "before_relaxation": {"source": "a calculated one from the Alexandria database", "space_group": "I4/mmm", "cell": {"a": 4.431, "c": 24.09}, "sites": [["Cs", "4e", 0, 0, 0.1907], ["K", "2a", 0, 0, 0], ["Pa", "4e", 0, 0, 0.4096], ["O", "2b", 0, 0, 0.5], ["O", "4e", 0, 0, 0.3254], ["O", "8g", 0, 0.5, 0.0882]]}}, "notes_on_the_results": {"notes": ["Through its 6 O, Pa shares corners with 5 Pa (Pa–O–Pa 177 to 180°). That count leaves out Cs and K.", "The magnetic order is undecided, since no order with opposed spins was tried.", "Its Fermi level lies about 0.5 eV below a gap of about 3.2 eV, with 1 hole between them for every 12 atoms.", "Its states at the Fermi level have no value with spin–orbit coupling, since the ground state and the further runs with it and without it don't all have the same net moment, which may or may not be the coupling's doing.", "The moments vanish in a run with spin–orbit coupling, so the magnetic order that is given may exist only without it."]}, "run_times": {"relaxation_and_ground_state": ["The learned potential PET-MAD, first guess at the structure, which DFT may not use (12 atoms): 9 s on 4 vCPUs (AMD EPYC).", "r²SCAN single point, 5 runs (12 atoms): from 9 s (49 k-points, spin-polarised) to 38 s (512 k-points) on 4 vCPUs, summing to 1.7 min.", "r²SCAN single point (12 atoms, 512 k-points, spin-polarised): 20 s on 16 vCPUs (Intel Xeon).", "r²SCAN relaxation, 2 runs (12 atoms, 243 k-points): 6 s (5 steps) and 13 s (spin-polarised, 7 steps) on 16 vCPUs (AMD EPYC).", "r²SCAN single point with band energies, 3 runs (12 atoms, 512 k-points, spin-polarised): from 9 s (bands at 11 k-points) to 23 s (bands at 27 k-points) on 16 vCPUs, summing to 46 s.", "r²SCAN single point with density of states (12 atoms, 147 k-points, 1,176-point k-mesh for the density of states, spin-polarised): 31 s on 16 vCPUs (Intel Xeon).", "r²SCAN+SOC single point with density of states, 2 runs (12 atoms, 147 k-points, 1,176-point k-mesh for the density of states): 44 to 48 s each on 16 vCPUs.", "r²SCAN+SOC single point with density of states (12 atoms, 147 k-points, 1,176-point k-mesh for the density of states): 2.7 min on 16 vCPUs (AMD EPYC).", "Together these used 1.8 vCPU-hours."]}}